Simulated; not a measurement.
{"formula": "Sr3Sn2VO9", "space_group": "C2/m", "property": "altermagnetism and spin splitting", "method": {"name": "r²SCAN+U (U = 1 eV on V)", "program": "dft", "known_error": "Its classing of a given order agreed with a second analysis for all 137 antiferromagnets in our tests, so it is as sure as the calculated order and structure."}, "notes": ["These values belong to the calculated collinear order, which may well not be the real one, and another order would have others.", "In the calculated order, spins are opposed in half of the V–V pairs at 5.64 Å and in all at 5.68 Å. The real crystal's pattern can be another.", "The values leave out spin–orbit coupling.", "The remaining notes are on the crystal's structure and ground state.", "r²SCAN+U can choose the wrong magnetic order, or give one to a crystal that really has none.", "A U can give moments to a compound with one d electron that really has none, as it does the metal SrVO₃, and VO₂, whose ions really pair.", "With a U, an order of the d orbitals can distort a crystal far more than it really does."], "structure": {"cell": {"a": 9.739, "b": 5.679, "c": 6.921, "beta": 91.02}, "sites": [["Sr", "2a", 0, 0, 0], ["Sr", "4i", 0.3349, 0, 0.3351], ["Sn", "4i", 0.3307, 0, 0.827], ["V", "2c", 0, 0, 0.5], ["O", "2b", 0, 0.5, 0], ["O", "4e", 0.25, 0.25, 0], ["O", "4i", 0.145, 0, 0.6765], ["O", "8j", 0.095, 0.2465, 0.3491]], "relaxed_in": "r²SCAN+U (U = 1 eV on V)", "starting_structure": "a calculated one from the Alexandria database"}, "values": {"is_altermagnet": false, "largest_spin_moment_within_a_sphere_μB": 0.78}, "ground_state": {"method": "r²SCAN+U", "program": "dft", "energy_above_hull_meV_per_atom": 50, "magnetic_order": "antiferromagnetic"}, "notes_on_the_results": {"notes": ["It isn't an altermagnet, since a translation takes one spin's atoms to the other's, which makes the two spins' bands the same at every k-point. None of the orders that were searched is one.", "The remaining notes are on the crystal's structure and ground state.", "The crystal's relaxation began in space group P-3m1 with 15 atoms in the primitive cell, and didn't keep that symmetry."]}}